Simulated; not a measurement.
{"formula": "CaCrO4", "space_group": "I4_1/amd", "property": "point defect", "of": {"defect": "Mn on Ca's site"}, "method": {"name": "r²SCAN supercell at one k-point, searched from several starting structures in PBEsol, relaxed in VASP, given its energies by single points in our DFT code, corrected for its size, and set against HSE06's band edges", "program": "VASP 6.6.1 for the supercells' structures, with our DFT code for their energies, our DFT code for the band edges and the permittivity, and pydefect 0.10.1 for the correction", "known_error": "Twenty-nine levels of Ti to Cu, nearly all in tetrahedral semiconductors, were 0.2 eV from measured ones on average, but both in gaps of over 3.5 eV were 0.8 too high; formation energies were 0.5 eV off for Schottky and Frenkel pairs, nearly all in halides, and a like calculation of neutral oxygen vacancies was 0.8 eV off. All those tests but the oxygen vacancies' had VASP's energies for the supercells, and not our DFT code's. The cells weren't relaxed again in our DFT code, which would usually change the energies only slightly. A capture's relaxation and emission peak are more sensitive to that."}, "notes": ["Charges from +3 to −1 were calculated, in a supercell of 48 atoms whose images lie 9.6 Å apart. There, at one mean-value k-point, away from Γ, VASP relaxed 33 defect structures with PBEsol, and then, with r²SCAN, the best at each charge that the defect held. A relaxation stops, often at its first step in the second functional, once it is predicted to gain under 4 meV more in the first or 8 meV in the second, and that gain is counted. One that runs out of steps may have up to 50 meV left. The size correction (after Kumagai and Oba) uses a static permittivity of 7.0 to 9.9 by axis.", "Where Mn has a partly filled d or f shell, its levels are less sure, since r²SCAN misplaces such a shell.", "The remaining notes are on the crystal's structure and ground state.", "In a chromate or an alkali metal's vanadate, the gap in r²SCAN can be too wide, as four were by 15 to 23% in our tests."], "caution": "Some of these results are doubtful; see the notes after them.", "values": {"host_band_gap_eV": 3.69, "stable_charges": [2, 1, 0], "transition_levels": [{"charges": "+2/+1", "above_valence_band_eV": null, "below_conduction_band_eV": null}, {"charges": "+1/0", "above_valence_band_eV": 1.98, "below_conduction_band_eV": 1.71}], "formation_energy_with_fermi_level_at_valence_band_top_eV": {"+2": null, "+1": -0.34, "0": 1.64}, "formation_energy_with_fermi_level_in_mid_gap_eV": 1.5, "growth_for_these_energies": {"favours_the_defect": "most", "chemical_potentials_from_elements_at_0_K_eV": {"Mn": -3.83, "Ca": -6.34}, "in_equilibrium_with": ["O₂ gas at 1000 K and 1 bar", "solid Cr₂O₃ from the Materials Project", "solid MnO₂ from the Materials Project"]}, "unpaired_electrons": {"+2": 3, "+1": 4, "0": 5}, "capture_of_a_carrier": {"charge_before": 0, "captures": "hole", "zero_phonon_line_eV": 1.98, "relaxation_energy_eV": null, "mean_phonon_energy_meV": null, "huang_rhys_factor": null, "classical_barrier_to_nonradiative_capture_eV": null, "emission_peak_if_radiative_eV": null, "emission_width_at_300_K_eV": null}}, "structure": {"origin_choice": 2, "cell": {"a": 7.23, "c": 6.254}, "sites": [["Ca", "4a", 0, 0.75, 0.125], ["Cr", "4b", 0, 0.25, 0.375], ["O", "16h", 0, 0.0702, 0.2154]], "relaxed_in": "r²SCAN", "starting_structure": "a measured one from the Crystallography Open Database"}, "ground_state": {"method": "r²SCAN", "program": "our DFT code", "energy_above_hull_meV_per_atom": 0, "magnetic_order": "none"}, "notes_on_the_results": {"notes": ["Aligned by the mean electrostatic potential, HSE06's valence-band top lies 0.67 eV below r²SCAN's, and its conduction-band bottom 0.45 eV above r²SCAN's, whose gap is 2.58 eV with the supercell's settings. Unless it is said below, a deep level stays put while those edges move, so its depth changes by that edge's shift.", "The formation energies and levels are from single points in our DFT code with r²SCAN, at the same k-point, on the structures that VASP relaxed: the perfect cell's and the defect's at charges of +2, +1 and 0. The elements' energies are our DFT code's too, as the chemical potentials are. The structures, the spins, the orbitals that decide which states count and the relaxation that follows a capture are VASP's. So are r²SCAN's own gap and band edges above, and the energy by which the perfect crystal traps a carrier, which therefore compares only roughly with the energies here. Any other structure's energy is VASP's, plus the two codes' difference at the nearest of those charges.", "At a charge of +2, with three unpaired electrons and 91% of the atoms' spin on one Mn, it has 5 O at 1.80 to 1.91 Å, where Ca had 8 O at 2.38 to 2.49 Å (of which 3 O are now 2.98 to 3.55 Å away), and lies 0.5 Å off the site, and 2 O atoms have moved 0.8 to 0.9 Å off their sites. At a charge of +1, with four unpaired electrons and 94% of the atoms' spin on one Mn, it has 4 O at 1.86 to 1.89 Å, where Ca had 8 O at 2.38 to 2.49 Å (of which 4 O are now 3.24 Å away), and lies 1.1 Å off the site. At a charge of 0, with five unpaired electrons and 94% of the atoms' spin on one Mn, it has 6 O at 2.18 to 2.35 Å, where Ca had 8 O at 2.38 to 2.49 Å (of which 2 O are now 2.71 Å away).", "At a charge of 0 the defect can capture a hole from the valence-band top, which frees 1.98 eV. The energy that the atoms then give to phonons is uncertain, since before they move the captured carrier may lie partly in a band, so it isn't given, and nor is what follows from it. Any error in HSE06's gap passes into these energies. Transitions within Mn's own d or f shells weren't calculated. The hole is taken from its band's edge, though by this method it first traps itself in this crystal, by 0.40 eV, which would lower the zero-phonon line by as much.", "O₂ is taken as no richer than at 1000 K and 1 bar, and all else is at 0 K. With the Fermi level near enough to the valence-band top its energy may be below zero, and if so it would form until it had pushed the Fermi level back.", "The level (+2/+1) lies inside r²SCAN's own valence band, and would leave the gap if it moved with that edge to HSE06's. By this method, the last hole at a charge of +2 is bound hardly more deeply, if at all, than one that traps itself in the perfect crystal, which gains 0.40 eV with its self-interaction avoided. So it may belong or pass to the host, and that charge may not be stable. Only the nearest neighbours are listed, so longer bonds may be left out. In such a compound of Cr, HSE06's gap may be too wide as well as too narrow, and the levels' depths err with it. The edges' error also passes into the formation energies of charged states, and of those with a shallow or localised carrier.", "At one or more charges, the potentials at the distant atoms, on which the correction for the supercell's size is aligned, disagree among themselves. So that correction is unusually uncertain there, and the values that it's likeliest to spoil aren't given."]}, "run_times": {"this_property": ["Our DFT code, r²SCAN single point (12 atoms, 4×4×4 k-mesh): 8 s on 4 vCPUs (Intel Xeon Platinum 8488C).", "Our DFT code, HSE06 single point (12 atoms, 4×4×4 k-mesh): 18 s on 16 vCPUs (Intel Xeon).", "Our DFT code, r²SCAN single point with band energies (12 atoms, 5×5×5 k-mesh, bands at 4 k-points): 8 s on 4 vCPUs (Intel Xeon).", "Our DFT code, r²SCAN DFPT Γ-point phonons, permittivity and Born charges with their ground state (12 atoms, 5×5×5 k-mesh, further k-points of its own for the field's response): 21 s on 16 vCPUs (AMD EPYC).", "pydefect, finite-size charge corrections, 36 runs: 1 to 3 s each on 4 vCPUs, summing to 73 s.", "Our DFT code, r²SCAN single point, 4 runs (48 atoms, 1 k-point): from 17 s to 36 s (spin-polarised) on 4 vCPUs (Intel Xeon), summing to 2.0 min.", "Its runs, timed or not, include those on the perfect crystal, and any on an element, but not those behind its hull of competing phases."]}}